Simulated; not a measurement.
{"formula": "Ca3Ni", "space_group": "Cmcm", "property": "Bader charges", "method": {"name": "r²SCAN+rVV10, with Bader's analysis of the density", "program": "our DFT code", "known_error": "In our tests on over 100 crystals, our DFT code's and VASP's mean charges of an element differed by 0.01 e in the median, and by about 0.3 e at most, in perchlorates, where our DFT code's match a calculation with all the electrons."}, "notes": ["Sites are numbered by element in the order of the structure's list, and are given only where an element's atoms differ by 0.05 e or more.", "A Bader charge is not an oxidation state: in a salt it's usually smaller, and in an alloy it also counts how the atoms share the space.", "Our own script averages the atoms' charges, and gives any maximum of the density on a bond between two like atoms of a non-metal or metalloid to those atoms.", "Electrons between the atoms, as in an electride, count as an atom's unless the density has a maximum there."], "caution": "The crystal's structure or ground state is in some doubt; see the notes after the results.", "structure": {"cell": {"a": 3.948, "b": 12.798, "c": 9.519}, "sites": [["Ca", "4c", 0, 0.0849, 0.25], ["Ca", "8f", 0, 0.3518, 0.0695], ["Ni", "4c", 0, 0.7453, 0.25]], "relaxed_in": "r²SCAN+rVV10", "starting_structure": "a calculated one from the Alexandria database"}, "values": {"mean_charges_e": {"Ca": 0.98, "Ni": -2.95}, "charges_of_unlike_sites_e": {"Ca1": 1.02, "Ca2": 0.97}, "mean_basin_volumes_Å3": {"Ca": 22.1, "Ni": 53.9}}, "ground_state": {"method": "r²SCAN+rVV10", "program": "our DFT code", "energy_above_hull_meV_per_atom": 54, "magnetic_order": "none"}, "notes_on_the_results": {"notes": ["The remaining notes are on the crystal's structure and ground state.", "Another structure of this formula, one built by analogy with a form of NiBi₃, in space group Pnma, lies 46 meV per atom below the crystal."]}, "run_times": {"this_property": ["Our DFT code, r²SCAN+rVV10 single point with Bader charges (8 atoms, 432 k-points): 16 s on 16 vCPUs (AMD EPYC)."]}}